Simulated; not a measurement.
{"formula": "B6As", "space_group": "R-3m", "property": "point defect", "of": {"defect": "Se on As's site"}, "method": {"name": "r²SCAN supercell at one k-point, searched from several starting structures in PBEsol, corrected for its size, and set against HSE06's band edges", "program": "VASP 6.6.1, with our DFT code for the band edges and the permittivity, and pydefect 0.10.1 for the correction", "known_error": "Twenty donors' levels were 0.15 eV from measured ones on average, but the seven deeper than 0.1 eV were 0.4 off and the worst 1.4; formation energies were 0.5 eV off for Schottky and Frenkel pairs, nearly all in halides, and a like calculation of neutral oxygen vacancies was 0.8 eV off."}, "notes": ["Charges from +1 to −1 were calculated, in a supercell of 112 atoms whose images lie 10.6 Å apart. There, at one mean-value k-point, away from Γ, VASP relaxed nine defect structures with PBEsol, and then, with r²SCAN, the best at each charge that the defect held. A relaxation stops, often at its first step in the second functional, once it is predicted to gain under 4 meV more in the first or 8 meV in the second, and that gain is counted. One that runs out of steps may have up to 50 meV left. The size correction (after Kumagai and Oba) uses a static permittivity of 7.5 to 8.2 by axis.", "The remaining notes are on the crystal's structure and ground state.", "The gap in r²SCAN is typically 20 to 30% too narrow, by our tests."], "caution": "Some of these results are doubtful; see the notes after them.", "values": {"host_band_gap_eV": 3.4, "stable_charges": [1, 0], "further_charges_may_be_stable": true, "transition_levels": [{"charges": "+1/0", "above_valence_band_eV": 2.31, "below_conduction_band_eV": 1.09}], "formation_energy_with_fermi_level_at_valence_band_top_eV": {"+1": -1.47, "0": 0.84, "-1": 4.48}, "formation_energy_with_fermi_level_in_mid_gap_eV": 0.23, "growth_for_these_energies": {"favours_the_defect": "most", "chemical_potentials_from_elements_at_0_K_eV": {"Se": -0.64, "As": -1.33}, "in_equilibrium_with": ["solid B₁₃Se from our own calculations", "solid B₇Se₃ from our own calculations"]}, "unpaired_electrons": {"+1": 0, "0": 1}, "capture_of_a_carrier": {"charge_before": 0, "captures": "hole", "zero_phonon_line_eV": 2.31, "relaxation_energy_eV": 0.34, "mean_phonon_energy_meV": 39, "huang_rhys_factor": 8.6, "classical_barrier_to_nonradiative_capture_eV": 2.88, "emission_peak_if_radiative_eV": 1.97, "emission_width_at_300_K_eV": 0.34}}, "structure": {"cell": {"a": 6.132, "c": 11.896}, "sites": [["B", "18h", 0.1033, 0.8967, 0.3816], ["B", "18h", 0.1503, 0.8497, 0.5279], ["As", "6c", 0, 0, 0.1004]], "relaxed_in": "r²SCAN", "starting_structure": "a calculated one from the Materials Project"}, "ground_state": {"method": "r²SCAN", "program": "our DFT code", "energy_above_hull_meV_per_atom": 0, "magnetic_order": "none"}, "notes_on_the_results": {"notes": ["Aligned by the mean electrostatic potential, HSE06's valence-band top lies 0.34 eV below r²SCAN's, and its conduction-band bottom 0.18 eV above r²SCAN's, whose gap is 2.88 eV with the supercell's settings. Unless it is said below, a deep level stays put while those edges move, so its depth changes by that edge's shift.", "No negative state was found to be stable in the gap (though the crossing (0/−1) lies only 0.24 eV inside the conduction band).", "At a charge of +1, it has 3 B at 2.03 Å and 1 As at 2.45 Å, where As had 3 B at 2.00 Å and 1 As at 2.39 Å. At a charge of 0, with one unpaired electron and 47% of the atoms' spin on one As, it has 3 B at 1.99 Å, where As had 3 B at 2.00 Å and 1 As at 2.39 Å (of which 1 As is now 2.75 Å away).", "At a charge of 0 the defect can capture a hole from the valence-band top, which frees 2.31 eV. The atoms then move, by 2.0 amu^½ Å in mass-weighted distance, and give 0.34 eV to phonons, so the emission peaks at 1.97 eV. By the forces that set off that motion, the phonons' mean energy is 39 meV, and so the Huang–Rhys factor is 8.6. That makes the band 0.27 eV wide at half its height in the cold, and 0.34 eV at 300 K. The two states' parabolas cross 2.9 eV up, which is the classical barrier to capture without light. Any error in HSE06's gap passes into these energies. Stiff modes rule the phonons' mean energy, so the Huang–Rhys factor is a lower bound. In our tests in GaN, this method's emission peaks were 0.15 to 0.9 eV too low.", "At a charge of −1 the extra electrons spread widely from each of the search's usual starting structures that settled in PBEsol, whose conduction band lies too low. So four distorted starting structures were relaxed again at a k-point where that band lies 0.26 eV higher. None gave a settled structure with those electrons localised in the gap. A DX centre isn't ruled out.", "With the Fermi level less than 1.47 eV above the valence-band top its energy is below zero, so it would form until it had pushed the Fermi level back.", "At a charge of −1, where it isn't stable, the last carriers may be the band's own, which only so small a cell holds near the defect. Only the nearest neighbours are listed, so longer bonds may be left out. HSE06 often makes so wide a gap too narrow, by a few tenths of an eV or, in the widest, by over 2 eV, so levels may lie further from one edge or both than is given, and one just inside the true gap may be missed. The edges' error also passes into the formation energies of charged states, and of those with a shallow or localised carrier."]}, "run_times": {"this_property": ["Our DFT code, r²SCAN single point (14 atoms, 80 k-points): 4 s on 4 vCPUs (AMD EPYC 9R14).", "Our DFT code, HSE06 single point with band energies (14 atoms, 80 k-points, bands at 5 k-points): 41 s on 16 vCPUs (AMD EPYC).", "Our DFT code, r²SCAN single point with band energies (14 atoms, 175 k-points, bands at 4 k-points): 8 s on 4 vCPUs (AMD EPYC).", "Our DFT code, r²SCAN DFPT Γ-point phonons, permittivity and Born charges with their ground state (14 atoms, 5×5×5 k-mesh, further k-points of its own for the field's response): 18 s on 16 vCPUs (AMD EPYC).", "pydefect, finite-size charge corrections, 10 runs: 2 to 3 s each on 4 vCPUs, summing to 22 s.", "Its runs, timed or not, include those on the perfect crystal, and any on an element, but not those behind its hull of competing phases."]}}